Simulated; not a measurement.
{"formula": "Cu3AsS4", "space_group": "I-42m", "property": "surface energy and work function", "of": {"face": "(0 0 1)", "termination": "half a plane of Cu, with 2 S at 1.30 Å beneath it as cut"}, "method": {"name": "r²SCAN on a slab", "program": "dft", "known_error": "In our r²SCAN tests, work functions were 0.2 eV too low on average and up to 0.7 (37 faces of 16 crystals), and five elements' mean surface energies within 21% of measurement; compounds' are untested."}, "notes": ["The surface stress is rough: in our test on one face of a metal, it went from 0.8 to 1.9 N/m with the mesh and the thickness.", "The cut leaves half of one plane on each side, and a face that ends in a whole plane can have very different values.", "The cut breaks 14.5 Cu–S (2.27 Å) bonds per nm², for the two new faces together.", "The slab is bare and stoichiometric. A learned potential (PET-OMat) chose its cut and starting positions, from which r²SCAN relaxed it. A reconstruction may have been missed, and no other thickness was tried.", "The remaining notes are on the crystal's structure and ground state.", "r²SCAN puts Cu's and Ag's filled d levels too high, so such a compound's gap is typically 0.6 to 1.1 eV too narrow, and can close."], "caution": "Some of these results are doubtful; see the notes after them.", "values": {"surface_energy_J_per_m2": 0.5, "work_function_eV": null, "tensile_surface_stress_averaged_over_directions_N_per_m": -0.1, "outer_atoms_move_out_from_slab_middle_A": {"Cu": -1.01}}, "structure": {"cell": {"a": 5.258, "c": 10.481}, "sites": [["Cu", "2a", 0, 0, 0], ["Cu", "4d", 0, 0.5, 0.25], ["As", "2b", 0, 0, 0.5], ["S", "8i", 0.2531, 0.2531, 0.1258]], "relaxed_in": "r²SCAN", "starting_structure": "a calculated one from the Materials Cloud three-dimensional crystals database, as copied in the data set Massive Atomic Diversity", "slab": {"atoms": 24, "thickness_A": 15.7, "surface_cell": {"a": 5.26, "b": 5.26, "gamma": 90.0}}}, "ground_state": {"method": "r²SCAN", "program": "dft", "energy_above_hull_meV_per_atom": 22, "magnetic_order": "none"}, "notes_on_the_results": {"notes": ["The crystal has next to no gap, but the slab has one of 0.31 eV, and its Fermi level is taken at the middle of that. So its levels are unreliable, and aren't given as values.", "Relaxing moves Cu atoms by up to 1.0 Å, so the values are of a face that has rearranged, and may no longer end as it was cut."]}, "run_times": {"this_property": ["The learned potential PET-OMat, first guess at the structure, which DFT may not use (8 atoms): 9 s on 4 vCPUs (Intel Xeon).", "The learned potential PET-OMat, screening and relaxations of candidate slabs, 3 runs (at most 112 atoms): from 34 s (1 face) to 5.0 min (13 faces) on 16 vCPUs (AMD EPYC), summing to 6.2 min.", "r²SCAN relaxation in a fixed cell, 3 runs (cell with vacuum): from 3.0 min (24 atoms, 36 k-points, 7 steps) to 4.3 min (48 atoms, 21 k-points, 4 steps) on 16 vCPUs, summing to 11 min.", "r²SCAN single point, 4 runs: from 33 s (24 atoms, 81 k-points, cell with vacuum) to 5.3 min (48 atoms, 44 k-points, cell with vacuum) on 16 vCPUs, summing to 9.2 min.", "r²SCAN single point, 2 runs (8 atoms): 57 s (1,573 k-points) and 76 s (1,458 k-points) on 4 vCPUs.", "r²SCAN single point with band energies (24 atoms, 121 k-points, bands at 28 k-points, cell with vacuum): 3.5 min on 16 vCPUs (Intel Xeon).", "Together these used 8.2 vCPU-hours.", "These runs were for 3 cuts of its faces together."]}}